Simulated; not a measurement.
{"step": "Al(Me-amd)(C2H5)2* → Al(C2H5)2* + Me-amd*", "abbreviations": {"Me-amd": "N,N'-dimethylacetamidinate, C4H9N2"}, "face": "CoAl(110)", "about": "Part of a network of reactions for the thermal atomic layer deposition of CoAl on itself. The slab was cut from the crystal at rev-vdW-DF2's lattice (a = 2.839 Å), and is 6.2 Å thick, with its lowest 50% of atoms held and Al and Co outermost. It's the face that NiAl and RhAl have lowest in rev-vdW-DF2, and its surface energy is 5% above that of CoAl's own lowest, (210), at the middle of the film's range of chemical potentials. In rev-vdW-DF2's tests of this slab with Cl, CO and an adatom, a finer k-mesh than the energies' moved an energy of adsorption by up to 0.02 eV (0.8%), a wider cell (where the site was the same) by 0.006 eV (0.3%), and more held layers by 0.04 eV (1.9%), where the percentages are of those energies' mean size. The clean slab has no moment in rev-vdW-DF2, but r²SCAN+rVV10 has a magnetic state that is 41 meV an atom lower, which isn't used.", "method": "Plane-wave PAW DFT in our DFT code. rev-vdW-DF2 made the structures and vibrations, from starts that learned potentials proposed, and r²SCAN+rVV10, optB88-vdW and RPBE are single points on those structures. optB88-vdW is close kin to rev-vdW-DF2, so their agreement shows little, and RPBE has no dispersion, so it binds large fragments too weakly. A star marks what is adsorbed. Each fragment is alone in its cell on a clean face, where a film that grows is crowded and rough. Energies are electronic, with no zero-point energy unless they say so. The slab is Al56Co56, with its lowest 56 atoms held, in a cell of 1.60 nm² by 25 Å, with a dipole correction. Its k-mesh is 2×2 shifted for structures and 2×2 shifted for energies, which are extrapolated from a Gaussian smearing of 0.2 eV. Each energy had a search for lower electronic states. rev-vdW-DF2's also tested for a magnet, and the other methods have spin only where it found one. Wavenumbers are with the slab held still, so by the reduced mass the stretch of a bond to one of its atoms is too low, by up to about half where that atom is much the lighter. Reactants and products are each at their lowest found, and apart, from runs that aren't among those timed here. Free molecules and solids were relaxed in rev-vdW-DF2 too, in cells and meshes of their own, and each method has one cutoff for them and the slab. Atoms count as bonded within 1.22 times the sum of their covalent radii plus 0.1 Å, and hollows of different stacking aren't told apart.", "search": "The learned potential PET-MAD began 32 scans, and refined the lowest, which it also tried at 24 other places. Another learned potential climbed from 32 copies of the lowest tops. DFT tried 5 of the lowest paths, and a lower one may exist. Moves between sites and conformers are taken to be faster than the step. One calculator jumped between all these structures, which is the likely cause of any warning on its trajectory's energy.", "known_errors": ["Against 15 barriers of small molecules on Ru, Rh, Ir and NiAl, derived from measurements (three are those of functionals that match molecular beams, one of them RPBE), the mean absolute error was 0.41 eV (46% of the mean size) in rev-vdW-DF2, 0.50 (55%) in r²SCAN+rVV10, 0.35 (39%) in optB88-vdW and 0.16 (18%) in RPBE. On average rev-vdW-DF2 put the 7 from the gas 0.56 eV (77%) too low, the 5 splittings on the surface 0.29 eV (31%) too low and the 3 recombinations 0.28 eV (22%) too high. In rev-vdW-DF2, 29 differences between them of over 0.2 eV (0.87 on average) were 58% off, and 86% had the right sign. So rev-vdW-DF2 missed our pass mark (0.2 eV and 25%, with differences under 50% off and 85% right in sign). RPBE met it. Trends between faces are barely tested. No measured case had a halogen, a precursor or a large ligand, or was on Mo or a silicide.", "In all 26 whole reactions that were checked against tabulated enthalpies (of metal halides, carbonyls and RuO₄), all four methods put the way from the gaseous precursor to the film too far uphill, by a mean 1.6 to 1.9 eV a molecule (47% to 57% of the mean size). Their spread doesn't show this error, and how it's shared among the steps is unknown.", "A random 162 steps were searched again on PET-MAD alone, about three times as hard and from another seed. In rev-vdW-DF2 its top was over 0.1 eV lower (about 14% of a typical barrier) in 24, and that much higher in 11. Only 10 of the lower ones were converged saddles that lead to the products, and those were at most 0.5 eV lower.", "As a test of the program alone, VASP made r²SCAN+rVV10 single points on the same structures for 1099 steps of smaller fragments without spin. Its barriers differed from our DFT code's by a mean 0.004 eV (0.6% of their mean size), and by at most 0.03."], "outcome": "The top is a saddle that was converged on DFT's forces, with a negative curvature along its mode. DFT relaxations from its two sides gave the structures before and after it. Those could stop at 0.05 eV/Å, so either may be a shelf and no true minimum.", "top_above_the_reactants_eV": {"rev-vdW-DF2": 0.12, "r²SCAN+rVV10": 0.14, "optB88-vdW": 0.09, "RPBE": -0.06, "range": "0.20 eV, 195% of their mean size (0.05 eV without RPBE)"}, "top_above_the_free_molecule_eV": {"rev-vdW-DF2": -1.81, "r²SCAN+rVV10": -2.06, "optB88-vdW": -1.84, "RPBE": 0.29, "range": "2.35 eV, 157% of their mean size (0.25 eV without RPBE)", "signs": "differ, but only by RPBE's"}, "reaction_energy_eV": {"rev-vdW-DF2": -0.21, "r²SCAN+rVV10": -0.37, "optB88-vdW": -0.05, "RPBE": -0.5, "range": "0.45 eV, 159% of their mean size (0.32 eV without RPBE)", "signs": "agree"}, "rates": {"about": "By transition-state theory, at kT/h over the highest in free energy of the top and the two sides, with no tunnelling, diffusion or count of equivalent paths. Where two fragments meet, a constant is per site, and is to be multiplied by both coverages. The adsorbate's atoms vibrate harmonically on a rigid slab, with imaginary modes and those under 50 cm⁻¹ raised to that, which understates the entropy of what is loosely bound.", "°C": [200, 300, 400], "forward": {"rev-vdW-DF2_zero_point_change_to_the_top_eV": 0.0, "rev-vdW-DF2_prefactor_over_the_top_at_300_°C_per_s": "1.5e+13", "log10_rate_constant_per_s": {"rev-vdW-DF2": [11.9, 12.1, 12.3], "r²SCAN+rVV10": [11.6, 11.9, 12.1], "optB88-vdW": [12.1, 12.3, 12.5], "RPBE": [13.0, 13.1, 13.1], "range": [1.4, 1.2, 1.0], "range_without_RPBE": [0.5, 0.4, 0.4]}}, "backward": {"rev-vdW-DF2_zero_point_change_to_the_top_eV": -0.02, "rev-vdW-DF2_prefactor_over_the_top_at_300_°C_per_s": "2.6e+12", "log10_rate_constant_per_s": {"rev-vdW-DF2": [9.2, 9.8, 10.2], "r²SCAN+rVV10": [7.2, 8.1, 8.8], "optB88-vdW": [11.2, 11.4, 11.6], "RPBE": [7.3, 8.2, 8.9], "range": [4.0, 3.3, 2.8], "range_without_RPBE": [4.0, 3.3, 2.8]}}, "from_the_gas": {"about": "Of an ideal gas that is trapped at every collision, and then either leaves or takes this step, on 15 sites a nm².", "collisions_per_site_and_s_at_10_Pa": [6200.0, 5600.0, 5200.0], "log10_chance_per_collision": {"rev-vdW-DF2": [0.0, 0.0, 0.0], "r²SCAN+rVV10": [0.0, 0.0, 0.0], "optB88-vdW": [0.0, 0.0, 0.0], "RPBE": [-12.2, -11.4, -10.8], "range": [12.2, 11.4, 10.8], "range_without_RPBE": [0.0, 0.0, 0.0]}}}, "in_rev-vdW-DF2": {"apart": {"Al(Me-amd)(C2H5)2*": "Al to 1 Al and 1 Co; N to 1 Al; N to 1 Co", "Al(C2H5)2*": "Al to 2 Al and 2 Co; C to 1 Co", "Me-amd*": "N to 1 Co (×2)"}, "along_the_path": {"before": {"eV_against_the_top_on_the_structures_mesh": -0.05, "parting_Al1–N20_Å": 2.21, "bonded": "Al to 2 Al and 1 Co; N to 1 Al; N to 1 Co"}, "top": {"eV_against_the_top_on_the_structures_mesh": 0.0, "parting_Al1–N20_Å": 2.88, "bonded": "Al to 1 Al and 1 Co; N to 1 Al; N to 1 Co"}, "after": {"eV_against_the_top_on_the_structures_mesh": -0.18, "parting_Al1–N20_Å": 3.75, "bonded": "Al to 2 Al and 1 Co; N to 1 Al and 1 Co; N to 1 Co"}}, "at_the_top": {"bonds_to_the_slab_Å": {"Al1–Co(s)": [2.35], "Al1–Al(s)": [3.08], "N20–Al(s)": [1.98], "N26–Co(s)": [1.96]}, "own_bonds_Å": {"Al1–C2": 2.01, "C2–C5": 1.53, "Al1–C9": 2.01, "C9–C12": 1.54, "C16–N20": 1.47, "N20–C21": 1.35, "C21–C22": 1.51, "C21–N26": 1.33, "N26–C27": 1.47}, "bader_charge_e": -0.18, "bader_charges_e": {"Al1": 2.02, "C2": -0.62, "C5": 0.01, "C9": -0.64, "C12": 0.02, "C16": 0.3, "N20": -1.36, "C21": 1.0, "C22": 0.01, "N26": -1.11, "C27": 0.3}, "work_function_eV": {"clean": 5.01, "with_it": 4.2}, "d_band_centre_of_the_bonded_atoms_when_clean_eV": -0.72, "largest_move_of_a_slab_atom_Å": 0.18, "wavenumbers_cm-1": "40i 32 47 63 71 79 96 100 114 116 124 140 145 186 191 202 216 226 241 247 270 283 305 322 372 455 524 528 553 555 589 622 642 805 866 895 907 924 950 959 978 1002 1020 1072 1087 1095 1118 1130 1139 1150 1195 1208 1333 1342 1356 1359 1369 1374 1387 1394 1408 1409 1417 1428 1429 1437 1440 1444 1450 1464 1490 2653 2849 2889 2890 2895 2896 2897 2924 2933 2942 2947 2949 2954 2966 2978 2987 2994 3025 3063", "structure_Å": "Al1 0.00 0.00 2.16; C2 -0.73 -1.53 3.24; H3 -0.26 -2.49 2.95; H4 -0.48 -1.36 4.30; C5 -2.25 -1.67 3.08; H6 -2.80 -0.79 3.45; H7 -2.53 -1.77 2.00; H8 -2.67 -2.57 3.57; C9 0.28 1.60 3.33; H10 0.95 2.35 2.89; H11 0.77 1.26 4.27; C12 -1.07 2.26 3.69; H13 -1.60 2.63 2.79; H14 -0.95 3.13 4.36; H15 -1.76 1.56 4.19; C16 3.29 0.08 2.88; H17 3.16 1.02 2.31; H18 4.37 -0.08 3.03; H19 2.80 0.21 3.85; N20 2.69 -1.01 2.10; C21 2.56 -2.23 2.67; C22 2.89 -2.40 4.13; H23 3.12 -3.44 4.38; H24 2.06 -2.06 4.78; H25 3.77 -1.79 4.39; N26 2.14 -3.25 1.93; C27 1.64 -4.43 2.64; H28 1.34 -4.22 3.68; H29 2.39 -5.25 2.64; H30 0.75 -4.81 2.11; Al(s) 2.22 -0.79 0.18; Co(s) -0.08 0.01 -0.18; Co(s) 2.21 -3.31 -0.03"}}, "notes": ["Whatever has over nine atoms other than H is in a wider cell than the rest. Each energy is taken against its own cell's clean slab.", "In RPBE the reactant lies above the free molecule at this structure, so that method's rates here mean little.", "No barrier was sought between the gas and its adsorbed state.", "In RPBE the top lies below the reactants or the products, so the barrier is only the rise to the higher of those."], "run_times": ["a search for a fragment's poses with the learned potential PET-MAD (142 atoms): 2,602 s on 16 vCPUs (Intel Xeon).", "a search for a step's saddles with the learned potential PET-MAD (142 atoms): 1,243 s on 16 vCPUs (Intel Xeon).", "rev-vdW-DF2 search for a saddle and its ends in our DFT code, with the learned potential PET-MAD choosing the steps, 2 runs (142 atoms): 946 to 2,710 s each on 16 vCPUs (Intel Xeon).", "rev-vdW-DF2 relaxation of a slab in our DFT code (112 atoms): 90 s on 16 vCPUs (AMD EPYC).", "rev-vdW-DF2 single point on a slab in our DFT code, with a search for lower electronic states, 3 runs (112 to 142 atoms): 39 to 3,328 s each on 16 vCPUs (AMD EPYC, Intel Xeon).", "r²SCAN+rVV10 single point on a slab in our DFT code, with a search for lower electronic states, 2 runs (112 to 142 atoms): 229 to 231 s each on 16 vCPUs (AMD EPYC, Intel Xeon).", "optB88-vdW single point on a slab in our DFT code, with a search for lower electronic states, 2 runs (112 to 142 atoms): 51 to 59 s each on 16 vCPUs (AMD EPYC).", "RPBE single point on a slab in our DFT code, with a search for lower electronic states, 2 runs (112 to 142 atoms): 37 to 58 s each on 16 vCPUs (AMD EPYC, Intel Xeon).", "searches for saddles and their ends with a learned potential, and not DFT (142 atoms): 22 s on one shared H100.", "rev-vdW-DF2 force constants of an adsorbate by finite differences in our DFT code, 5 runs (142 atoms): 934 to 2,087 s each on 16 vCPUs (AMD EPYC, Intel Xeon)."]}